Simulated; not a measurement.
{"material": "amorphous Si₇₈C₂₂ at 2.298 g/cm³", "family": "covalent amorphous films", "design": {"base": "Si", "second": "C", "second_percent": 22, "third": null, "third_percent": 0, "fourth": null, "fourth_percent": 0, "packing": 95}, "nominal_atomic_percent": {"C": 22.0, "Si": 78.0}, "method": "One cell of this glass, which learned potentials quenched from the melt and DFT then relaxed. One cell's values scatter about the glass's. Springs hindered gas molecules from forming while it was hot, and where there is Si they also hinder any O from bonding to C or H. The density is an input. So fast a quench leaves far more dangling bonds than a real film has, and the composition may really crystallise or unmix. VASP then calculated the cells in r²SCAN+rVV10 at one k-point, without spin. A cell counts as relaxed if no force is over 0.15 eV/Å. A learned potential proposes how the ions follow a strain or a field, and directions in which it slides are pinned. That can leave one cell's modulus a fifth too high. The moduli are Voigt's averages, an upper bound. Neighbours are counted within 0.4 Å of the sum of their covalent radii but not across four-membered rings, and their means are over the atoms other than hydrogen. The mean bond length averages each kind of bond's median, and leaves out bonds to hydrogen. The formation energy is from the elements' crystals and molecules, whose runs had their own cutoff and k-meshes, with no correction. The electrons' responses are plain r²SCAN's. The spectrum is of independent electrons on a finer mesh, with the empty bands raised by HSE06's shift. The index is at 633 nm, from ε∞ in a finite field, with that spectrum's dispersion. A defect's absorption can pull a cell's index below √ε∞.", "check_against_measurements": {"summary": "Against measurements on deposited films, at their measured densities, this method's mean error, and its root-mean-square error in a change, were: Young's modulus 15% high and 31% (9 cases, and 4 with no value); index 31% high and 76% (10 cases, and 7 with no value); dielectric constant κ 4% low and 23% (13 cases, and 1 with no value). Over amorphous materials of all sorts, they were 1% high and 2% for 50 bond lengths, and 1% high and 13% for 53 coordination numbers. The index did no better than predicting no change. No formation energy or thermal conductivity was compared.", "properties": {"Young's modulus": {"bar": "missed, with an error in a change of 31%, against a bar of 22% and 143% for predicting no change", "least_change_taken_as_resolved": "37%"}, "dielectric constant κ": {"bar": "missed, with an error in a change of 23%, against a bar of 15% and 40% for predicting no change", "least_change_taken_as_resolved": "27%"}, "mean bond length": {"bar": "missed, with an error in a change of 2.7% among films, against a bar of 2% and 22% for predicting no change", "least_change_taken_as_resolved": "4%"}, "mean coordination number": {"bar": "missed, with an error in a change of 13% (15% among films), against a bar of 10% and 69% for predicting no change", "least_change_taken_as_resolved": "17%"}}, "failed": {"refractive index": "an error in a change of 76%, against a bar of 3.5% and 18% for predicting no change"}}, "atoms_in_the_cell": {"C": 22, "Si": 78}, "density_g_per_cm3": 2.298, "youngs_modulus_gpa": 139.415, "mean_coordination": 3.96, "mean_bond_length_angstrom": 2.186, "formation_energy_ev_per_atom": 0.277, "pressure_gpa": -4.711, "bulk_modulus_gpa": 75.047, "shear_modulus_gpa": 58.559, "failures": [], "structure_from_the_learned_potential": {"cubic_cell_side_angstrom": 12.105, "positions_angstrom": {"C": [[7.042, 5.076, 6.7], [2.894, 10.208, 5.506], [6.958, 7.092, 8.85], [2.835, 5.936, 3.237], [4.814, 0.07, 7.133], [1.981, 11.567, 8.18], [11.854, 2.069, 4.202], [4.091, 5.913, 6.145], [7.435, 1.223, 5.532], [4.802, 3.007, 5.784], [1.664, 7.397, 5.19], [8.253, 8.19, 5.992], [4.842, 4.401, 8.631], [2.736, 2.239, 8.024], [0.141, 10.992, 4.792], [11.891, 1.22, 6.863], [0.02, 1.305, 9.817], [1.851, 3.96, 5.309], [2.43, 0.98, 5.36], [2.151, 2.0, 2.456], [1.921, 9.228, 2.575], [4.511, 8.286, 4.173]], "Si": [[6.587, 11.19, 12.004], [1.33, 5.174, 2.355], [3.003, 9.975, 1.114], [1.439, 5.513, 8.239], [3.015, 11.457, 9.885], [10.613, 0.375, 9.648], [8.447, 11.646, 1.279], [0.308, 4.657, 6.259], [6.835, 1.466, 3.691], [11.96, 6.065, 11.675], [8.86, 7.415, 12.026], [8.868, 4.004, 10.078], [10.763, 4.04, 11.511], [4.281, 4.884, 2.548], [0.993, 8.919, 10.09], [5.891, 2.779, 8.794], [2.889, 0.568, 3.528], [2.627, 5.663, 5.066], [8.643, 3.612, 0.411], [5.591, 6.394, 1.305], [0.787, 1.334, 1.224], [1.053, 9.929, 8.001], [8.038, 8.271, 4.05], [5.827, 1.576, 6.528], [5.114, 11.873, 3.299], [11.086, 2.648, 5.871], [0.027, 6.9, 9.558], [4.239, 1.047, 8.696], [7.889, 3.692, 7.879], [7.857, 5.716, 1.243], [8.84, 10.536, 3.554], [5.15, 6.275, 9.264], [2.948, 2.616, 6.114], [5.192, 4.572, 6.777], [11.177, 6.148, 3.023], [11.014, 1.193, 2.739], [5.021, 7.465, 5.789], [10.976, 7.491, 1.121], [3.044, 3.834, 8.986], [3.179, 9.063, 11.011], [11.941, 6.782, 5.162], [1.817, 10.564, 3.99], [2.091, 5.559, 0.044], [3.025, 11.746, 6.56], [8.785, 6.028, 3.414], [3.1, 3.198, 1.357], [5.619, 3.504, 4.098], [11.101, 10.938, 3.286], [5.306, 10.254, 1.615], [7.091, 6.943, 6.919], [8.712, 1.74, 2.039], [7.638, 4.534, 4.958], [4.625, 10.055, 4.842], [0.042, 10.298, 11.748], [0.342, 2.405, 11.245], [2.702, 7.796, 3.596], [9.938, 11.117, 11.501], [1.858, 11.725, 12.06], [8.128, 9.575, 11.244], [10.087, 7.457, 8.589], [8.458, 6.279, 9.799], [1.068, 1.176, 8.294], [8.686, 2.644, 5.925], [2.456, 3.436, 11.228], [8.019, 8.756, 9.076], [2.325, 8.653, 6.472], [0.12, 9.389, 1.805], [10.207, 8.073, 6.337], [8.544, 11.779, 5.757], [4.175, 6.866, 11.43], [7.822, 9.834, 6.968], [0.561, 0.697, 5.259], [3.401, 6.868, 7.667], [11.446, 10.165, 6.383], [5.862, 8.246, 2.843], [10.474, 0.017, 7.267], [1.177, 3.173, 3.65], [5.597, 10.447, 6.886]]}}, "structure_relaxed_by_dft": {"cubic_cell_side_angstrom": 12.105, "positions_angstrom": {"C": [[7.052, 5.061, 6.704], [2.907, 10.193, 5.517], [6.964, 7.096, 8.855], [2.857, 5.943, 3.22], [4.821, 0.039, 7.119], [1.995, 11.577, 8.186], [11.854, 2.077, 4.198], [4.13, 5.919, 6.111], [7.435, 1.235, 5.542], [4.794, 3.002, 5.772], [1.668, 7.394, 5.182], [8.273, 8.184, 5.986], [4.844, 4.408, 8.637], [2.73, 2.247, 8.013], [0.156, 10.985, 4.774], [11.883, 1.209, 6.859], [0.005, 1.302, 9.803], [1.853, 3.972, 5.298], [2.439, 0.979, 5.351], [2.154, 1.99, 2.458], [1.916, 9.231, 2.561], [4.505, 8.303, 4.16]], "Si": [[6.598, 11.19, 12.01], [1.319, 5.182, 2.36], [3.001, 9.991, 1.111], [1.452, 5.519, 8.23], [3.035, 11.471, 9.885], [10.621, 0.33, 9.643], [8.426, 11.688, 1.298], [0.298, 4.652, 6.252], [6.832, 1.459, 3.707], [11.967, 6.064, 11.688], [8.866, 7.408, 11.992], [8.846, 3.978, 10.064], [10.76, 4.059, 11.452], [4.308, 4.895, 2.537], [0.972, 8.931, 10.088], [5.9, 2.776, 8.87], [2.917, 0.562, 3.526], [2.647, 5.673, 5.058], [8.658, 3.598, 0.386], [5.603, 6.41, 1.3], [0.777, 1.324, 1.219], [1.057, 9.943, 7.998], [8.049, 8.263, 4.052], [5.812, 1.579, 6.567], [5.142, 11.84, 3.36], [11.088, 2.645, 5.875], [0.034, 6.906, 9.564], [4.254, 1.047, 8.668], [7.887, 3.664, 7.881], [7.856, 5.719, 1.208], [8.84, 10.544, 3.588], [5.153, 6.284, 9.255], [2.948, 2.614, 6.105], [5.189, 4.562, 6.785], [11.182, 6.15, 3.018], [11.001, 1.186, 2.746], [5.056, 7.46, 5.743], [10.969, 7.494, 1.127], [3.047, 3.841, 8.971], [3.159, 9.105, 11.0], [11.943, 6.784, 5.158], [1.842, 10.558, 4.0], [2.104, 5.555, 0.019], [3.05, 11.748, 6.552], [8.771, 6.017, 3.383], [3.031, 3.263, 1.371], [5.599, 3.495, 4.09], [11.092, 10.95, 3.282], [5.302, 10.272, 1.619], [7.115, 6.927, 6.93], [8.717, 1.772, 2.088], [7.608, 4.544, 4.923], [4.684, 10.051, 4.923], [0.024, 10.295, 11.752], [0.322, 2.406, 11.252], [2.703, 7.804, 3.587], [9.914, 11.102, 11.527], [1.848, 11.721, 12.05], [8.112, 9.565, 11.247], [10.089, 7.492, 8.607], [8.491, 6.274, 9.775], [1.069, 1.171, 8.278], [8.684, 2.664, 5.894], [2.455, 3.42, 11.212], [8.02, 8.8, 9.06], [2.318, 8.654, 6.482], [0.106, 9.391, 1.806], [10.222, 8.079, 6.339], [8.524, 11.768, 5.787], [4.17, 6.884, 11.426], [7.751, 9.836, 6.942], [0.575, 0.694, 5.261], [3.413, 6.889, 7.648], [11.455, 10.161, 6.369], [5.868, 8.256, 2.835], [10.454, 12.099, 7.24], [1.193, 3.158, 3.646], [5.461, 10.259, 7.121]]}}, "run_times": ["melt and quenches on learned NEPs in LAMMPS, and an anneal on PET-MAD-S 1.6, 6 runs (100 atoms): 4,339 to 4,509 s each on 4 vCPUs (AMD EPYC).", "r²SCAN+rVV10 relaxation in VASP, 6 runs (100 atoms): 411 to 1,927 s each on 16 vCPUs (AMD EPYC).", "r²SCAN response to a field in VASP, 3 runs (100 atoms): 807 to 2,002 s each on 16 vCPUs (AMD EPYC, Intel Xeon).", "r²SCAN+rVV10 force constants in VASP, 3 runs (100 atoms): 438 to 610 s each on 16 vCPUs (AMD EPYC, Intel Xeon).", "r²SCAN+rVV10 elastic constants in VASP, 6 runs (100 atoms): 618 to 1,252 s each on 16 vCPUs (AMD EPYC, Intel Xeon).", "HSE06 levels in VASP, 4 runs (100 atoms): 96 to 405 s each on 16 vCPUs (AMD EPYC, Intel Xeon).", "r²SCAN optical spectrum in VASP, 4 runs (100 atoms): 401 to 550 s each on 16 vCPUs (AMD EPYC, Intel Xeon).", "r²SCAN response to a field in VASP, with no result: 37 s on 16 vCPUs (Intel Xeon)."]}